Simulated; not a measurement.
{"formula": "Cs2KCrF6", "space_group": "Fm-3m", "property": "phonon spectrum", "method": {"name": "harmonic phonons by finite displacements in r²SCAN+U", "program": "The DFT code for the forces and phonopy 4.13 for the interpolation, with our own scripts for the force constants and sums", "known_error": "In our tests of r²SCAN on magnetic insulators, mostly with a U, the highest optical frequency at Γ, without any longitudinal shift, was typically 1% from the measured one and at worst 35% (17 crystals), and the entropy, which lacks the spins' part, up to 22% too low (4)."}, "notes": ["The force constants are from frozen waves at 6 distinct wavevectors, on a superlattice that is at least 17 Å across.", "The LO–TO splitting is from Born charges and ε∞ found by perturbation theory with PBEsol+U, on the crystal as relaxed in PBEsol+U, with a U of 2.8 eV on Cr, so the longitudinal modes and the highest frequency are less sure than the rest.", "The optical frequencies at Γ are without the shift of the longitudinal modes.", "The sums over the modes are given whether or not the crystal survives to each temperature, and leave out anharmonicity, thermal expansion and the spins' part.", "An instability between the calculated wavevectors could be missed, as could a weak one to a uniform strain.", "The Debye temperature is that of a Debye spectrum with the same mean frequency, and can lie far from the usual one, which rests on the sound waves.", "The dispersion's lines are in the reciprocal axes of the conventional cell, and run from Γ up to the wave that doubles the primitive cell. A point with * is interpolated, which is least sure for the lowest branches, and can make a real mode imaginary. At ζ = 0 the longitudinal modes have their shift for that direction.", "The remaining notes are on the crystal's structure and ground state.", "In our tests on five chlorides and bromides, the gap in r²SCAN with a U was up to 1.5 eV too narrow. We have tested no fluoride, whose gap may be several eV too narrow.", "r²SCAN+U can choose the wrong magnetic order, or give one to a crystal that really has none."], "caution": "The crystal's structure or ground state is in some doubt; see the notes after the results.", "values": {"has_imaginary_modes": false, "highest_frequency_cm-1": 560, "optical_frequencies_at_gamma_cm-1": [67, 67, 67, 79, 79, 79, 88, 88, 88, 165, 165, 165, 190, 190, 190, 239, 239, 239, 290, 290, 290, 429, 429, 505, 505, 505, 528], "highest_longitudinal_frequency_at_gamma_cm-1": 560, "frequencies_at_zone_boundary_cm-1": {"L": [54, 54, 58, 58, 66, 68, 84, 92, 92, 103, 103, 129, 156, 156, 163, 188, 197, 197, 236, 236, 261, 286, 286, 301, 430, 430, 502, 502, 526, 559], "X": [54, 54, 55, 64, 64, 75, 75, 84, 85, 97, 97, 111, 161, 165, 165, 195, 195, 196, 233, 233, 262, 291, 291, 308, 428, 456, 505, 505, 523, 525]}, "dispersion_cm-1": {"(ζ, 0, 0)": {"ζ = 0": [0, 0, 0, 67, 67, 67, 79, 79, 79, 88, 88, 106, 165, 165, 190, 190, 190, 200, 239, 239, 239, 290, 290, 293, 429, 429, 505, 505, 528, 560], "ζ = 1/2": [34, 34, 62, 62, 66, 66, 82, 83, 83, 89, 89, 131, 165, 165, 169, 192, 192, 193, 236, 236, 250, 291, 291, 299, 428, 437, 505, 505, 527, 550], "ζ = 1": [54, 54, 55, 64, 64, 75, 75, 84, 85, 97, 97, 111, 161, 165, 165, 195, 195, 196, 233, 233, 262, 291, 291, 308, 428, 456, 505, 505, 523, 525]}, "(ζ, ζ, 0)": {"ζ = 0": [0, 0, 0, 67, 67, 67, 79, 79, 79, 88, 88, 106, 165, 165, 190, 190, 190, 200, 239, 239, 239, 290, 290, 293, 429, 429, 505, 505, 528, 560], "ζ = 1/2": [47, 50, 60, 61, 68, 70, 87, 87, 89, 92, 103, 122, 156, 164, 165, 191, 194, 197, 236, 245, 247, 286, 296, 299, 430, 434, 502, 509, 526, 548], "ζ = 1": [54, 54, 55, 64, 64, 75, 75, 84, 85, 97, 97, 111, 161, 165, 165, 195, 195, 196, 233, 233, 262, 291, 291, 308, 428, 456, 505, 505, 523, 525]}, "(ζ, ζ, ζ)": {"ζ = 0": [0, 0, 0, 67, 67, 67, 79, 79, 79, 88, 88, 106, 165, 165, 190, 190, 190, 200, 239, 239, 239, 290, 290, 293, 429, 429, 505, 505, 528, 560], "ζ = 1/4*": [35, 35, 54, 65, 65, 66, 82, 86, 86, 95, 95, 109, 162, 162, 186, 189, 193, 193, 238, 238, 251, 288, 288, 297, 429, 429, 504, 504, 527, 559], "ζ = 1/2": [54, 54, 58, 58, 66, 68, 84, 92, 92, 103, 103, 129, 156, 156, 163, 188, 197, 197, 236, 236, 261, 286, 286, 301, 430, 430, 502, 502, 526, 559]}}, "density_of_states": {"bin_width_cm-1": 40, "percent_of_modes": [1, 19, 18, 4, 17, 5, 5, 10, 0, 0, 5, 1, 7, 7, 0]}, "mean_frequency_cm-1": 218, "mean_frequency_by_element_cm-1": {"Cs": 64, "K": 157, "Cr": 338, "F": 260}, "debye_temperature_of_the_mean_frequency_K": 419, "widest_gap_cm-1": 120, "branch_groups": [{"branches": 12, "range_cm-1": [0, 134], "kinetic_energy_percent": {"Cs": 49, "F": 40}}, {"branches": 6, "range_cm-1": [156, 200], "kinetic_energy_percent": {"F": 57, "K": 41}}, {"branches": 3, "range_cm-1": [233, 262], "kinetic_energy_percent": {"F": 99}}, {"branches": 3, "range_cm-1": [286, 308], "kinetic_energy_percent": {"F": 77, "Cr": 21}}, {"branches": 2, "range_cm-1": [428, 456], "kinetic_energy_percent": {"F": 99}}, {"branches": 4, "range_cm-1": [502, 560], "kinetic_energy_percent": {"F": 65, "Cr": 35}}], "zero_point_energy_meV_per_atom": 40.6, "vibrational_free_energy_meV_per_atom": {"50 K": 40, "100 K": 35, "200 K": 17, "298 K": -12, "600 K": -140, "1000 K": -369}, "vibrational_entropy_J_per_K_mol_atoms": {"50 K": 4.6, "100 K": 12.0, "200 K": 23.7, "298 K": 32.1, "600 K": 48.3, "1000 K": 60.8}, "isochoric_heat_capacity_J_per_K_mol_atoms": {"50 K": 7.7, "100 K": 13.8, "200 K": 19.7, "298 K": 22.1, "600 K": 24.1, "1000 K": 24.6}, "isochoric_specific_heat_at_298_K_J_per_g_K": 0.469, "mean_on_site_force_constant_N_per_m": {"Cs": 35, "K": 61, "Cr": 454, "F": 100}, "rms_displacement_along_one_axis_at_298_K_Å": {"Cs": 0.129, "K": 0.109, "Cr": 0.09, "F": 0.14}, "rms_displacement_along_one_axis_at_0_K_Å": {"Cs": 0.046, "K": 0.055, "Cr": 0.041, "F": 0.071}}, "structure": {"cell": {"a": 8.994}, "sites": [["Cs", "8c", 0.25, 0.25, 0.25], ["K", "4a", 0, 0, 0], ["Cr", "4b", 0.5, 0.5, 0.5], ["F", "24e", 0.2861, 0, 0]], "relaxed_in": "r²SCAN+U (U = 1 eV on Cr)", "starting_structure": "a measured one from the Crystallography Open Database"}, "ground_state": {"method": "r²SCAN+U", "program": "dft", "energy_above_hull_meV_per_atom": 0, "magnetic_order": "ferromagnetic", "kind_of_order_is_decided_in_this_method": false}, "notes_on_the_results": {"notes": ["The zone's boundary is listed only where a wave doubles the cell. The softest mode there has 85% of its kinetic energy on Cs, and moves the atoms mostly across the wavevector. Cs moves furthest.", "The forces are those of its calculated ferromagnetic order at 0 K.", "The remaining notes are on the crystal's structure and ground state.", "The magnetic order is undecided, since the lowest states are too close to rank with confidence."]}, "run_times": {"this_property": ["r²SCAN+U single point, 5 runs (10 atoms, 4×4×4 k-mesh, spin-polarised): 11 to 25 s each on 4 vCPUs (AMD EPYC), summing to 1.8 min.", "r²SCAN+U single point, 20 runs (spin-polarised): from 14 s (20 atoms, 32 k-points) to 39 s (40 atoms, 16 k-points) on 16 vCPUs (AMD EPYC), summing to 9.0 min.", "PBEsol+U single point, 2 runs (10 atoms, spin-polarised): 6 s (4×4×4 k-mesh) and 13 s (6×6×6 k-mesh) on 4 vCPUs (AMD EPYC).", "PBEsol+U relaxation (10 atoms, 4×4×4 k-mesh, spin-polarised, 5 steps): 8 s on 4 vCPUs (AMD EPYC).", "PBEsol+U single point with band energies, 3 runs (10 atoms, 6×6×6 k-mesh, spin-polarised): from 13 s (bands at 17 k-points) to 15 s (bands at 32 k-points) on 4 vCPUs (AMD EPYC), summing to 41 s.", "PBEsol+U DFPT permittivity and Born charges with their ground state (10 atoms, 4×4×4 k-mesh, further k-points of its own for the field's response, spin-polarised): 24 s on 4 vCPUs (AMD EPYC).", "phonopy, phonon spectrum and thermal properties from given force constants (10 atoms): 2 s on 4 vCPUs (Intel Xeon).", "phonopy, phonon density of states from given force constants (10 atoms): 3 s on 4 vCPUs (Intel Xeon).", "phonopy, phonon dispersion from given force constants (10 atoms): 2 s on 4 vCPUs (Intel Xeon).", "Together these used 2.6 vCPU-hours."]}}